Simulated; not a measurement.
{"formula": "SiS2", "space_group": "C2", "property": "effective masses", "method": {"name": "r²SCAN+rVV10 without spin–orbit coupling or phonons, as the bare bands' conductivity masses, averaged over each edge's carriers at 300 K", "program": "The DFT code and BoltzTraP2 26.3.1", "known_error": "In our tests against HSE06 with spin–orbit coupling, r²SCAN's mean masses were 8% off for the electrons of 12 semiconductors and 13% off for the holes of nine, which were mostly too light."}, "notes": ["A carrier's mass is the harmonic mean over directions.", "The distance to the next band is the least at one k-point, among the states within 0.1 eV of the edge.", "Coordinates of k are in the reciprocal axes of the conventional cell.", "The remaining notes are on the crystal's structure and ground state.", "The crystal lies 75 meV per atom above another structure of this formula, one from the Materials Project in space group P2_1/c, whose strongest bonds, judged by their lengths, form layers.", "The gap in r²SCAN+rVV10 is typically 20 to 30% too narrow, by our tests."], "caution": "The crystal's structure or ground state is in some doubt; see the notes after the results.", "values": {"electron_mass_mₑ": 0.84, "electron_masses_by_direction_mₑ": {"at 5° from [101]": 0.34, "along b": 2.2, "at 8° from [10−1]": 4.7}, "electron_density_of_states_mass_mₑ": 2.8, "effective_density_of_conduction_states_at_300_K_per_cm3": 1.2e+20, "conduction_bottom_at": "near k = (0, 0.71, 0)", "distance_to_the_next_conduction_band_eV": 0.16, "hole_mass_mₑ": 1.7, "hole_masses_by_direction_mₑ": {"at 11° from a": 1.1, "along b": 1.8, "at 11° from the normal to the ab plane": 3.5}, "hole_density_of_states_mass_mₑ": 1.8, "effective_density_of_valence_states_at_300_K_per_cm3": 6.2e+19, "valence_top_at": "Γ", "distance_to_the_next_valence_band_eV": 0.25}, "structure": {"cell": {"a": 10.353, "b": 7.689, "c": 8.401, "beta": 114.53}, "sites": [["Si", "4c", 0.071, 0, 0.2212], ["Si", "4c", 0.1661, 0.1691, 0.6226], ["S", "2a", 0, 0.1732, 0], ["S", "2b", 0, 0.3509, 0.5], ["S", "4c", 0.1559, 0.7672, 0.1556], ["S", "4c", 0.109, 0.9381, 0.7242], ["S", "4c", 0.2534, 0.6101, 0.5662]], "relaxed_in": "r²SCAN+rVV10", "starting_structure": "a calculated one from the Open Quantum Materials Database"}, "ground_state": {"method": "r²SCAN+rVV10", "program": "dft", "energy_above_hull_meV_per_atom": 75, "magnetic_order": "none"}, "notes_on_the_results": {"notes": ["The remaining notes are on the crystal's structure and ground state.", "The crystal's relaxation moved far from the starting structure.", "Another structure of this formula, a measured one (COD 1010272) in space group Ibam, whose strongest bonds, judged by their lengths, form chains, lies 69 meV per atom below the crystal."]}, "run_times": {"this_property": ["r²SCAN+rVV10 single point with band energies, 6 runs (12 atoms, 36 k-points): from 7 s (bands at 60 k-points) to 17 s (bands at 292 k-points) on 16 vCPUs, summing to 74 s.", "r²SCAN+rVV10 single point with band energies (12 atoms, 36 k-points, bands at 1 k-point): 8 s on 4 vCPUs (Intel Xeon).", "BoltzTraP2, band interpolation and Boltzmann transport (12 atoms, 4 bands, 636 irreducible k-points): 24 s on 4 vCPUs (Intel Xeon).", "Together these used 22 vCPU-minutes."]}}